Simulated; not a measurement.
{"formula": "Sc2ZrCu", "space_group": "P4/mmm", "property": "surface energy and work function", "of": {"face": "(1 0 0)", "termination": "half a plane of Sc, with ZrCu at 1.59 Å beneath it as cut"}, "method": {"name": "r²SCAN on a slab", "program": "dft", "known_error": "In our r²SCAN tests, work functions were 0.2 eV too low on average and up to 0.7 (37 faces of 16 crystals), and five elements' mean surface energies within 21% of measurement; compounds' are untested."}, "notes": ["The surface stress is rough: in our test on one face of a metal, it went from 0.8 to 1.9 N/m with the mesh and the thickness.", "The cut leaves half of one plane on each side, and a face that ends in a whole plane can have very different values.", "The slab is bare and stoichiometric. A learned potential (PET-OMat) chose its cut and starting positions, from which r²SCAN relaxed it. A reconstruction may have been missed, and no other thickness was tried."], "structure": {"cell": {"a": 3.19, "c": 8.022}, "sites": [["Sc", "2g", 0, 0, 0.2914], ["Zr", "1c", 0.5, 0.5, 0], ["Cu", "1d", 0.5, 0.5, 0.5]], "relaxed_in": "r²SCAN", "starting_structure": "a calculated one from the Alexandria database", "slab": {"atoms": 40, "thickness_A": 16.0, "surface_cell": {"a": 3.19, "b": 16.04, "gamma": 90.0}}}, "values": {"surface_energy_J_per_m2": 1.69, "work_function_eV": 3.57, "tensile_surface_stress_averaged_over_directions_N_per_m": 1.0, "outer_atoms_move_out_from_slab_middle_A": {"Sc": -0.14}}, "ground_state": {"method": "r²SCAN", "program": "dft", "energy_above_hull_meV_per_atom": 52, "magnetic_order": "none"}, "notes_on_the_results": {"notes": ["The cut breaks 15.6 Sc–Cu (2.81 Å), 15.6 Sc–Zr (3.25 Å), 7.8 Sc–Sc (3.19 Å), 3.9 Cu–Cu (3.19 Å) and 3.9 Zr–Zr (3.19 Å) bonds per nm², for the two new faces together.", "Another cut of this face gives 1.62 J/m², as the mean of its two sides."]}, "run_times": {"this_property": ["The learned potential PET-OMat, first guess at the structure, which DFT may not use (4 atoms): 8 s on 4 vCPUs (AMD EPYC).", "The learned potential PET-OMat, screening and relaxations of candidate slabs, 3 runs (at most 112 atoms): from 28 s (1 face) to 2.4 min (14 faces) on 16 vCPUs (AMD EPYC), summing to 3.5 min.", "r²SCAN relaxation in a fixed cell, 3 runs (cell with vacuum, 5 steps): from 30 s (28 atoms, 40 k-points) to 1.7 min (40 atoms, 36 k-points) on 16 vCPUs, summing to 2.7 min.", "r²SCAN relaxation in a fixed cell (8 atoms, 144 k-points, cell with vacuum, 4 steps): 56 s on 4 vCPUs (Intel Xeon).", "r²SCAN single point, 3 runs (cell with vacuum): from 23 s (28 atoms, 84 k-points) to 49 s (40 atoms, 68 k-points) on 16 vCPUs (AMD EPYC), summing to 1.7 min.", "r²SCAN single point, 5 runs: from 18 s (4 atoms, 2,601 k-points) to 57 s (8 atoms, 289 k-points, cell with vacuum) on 4 vCPUs (Intel Xeon), summing to 3.8 min.", "Together these used 2.4 vCPU-hours.", "These runs were for 4 cuts of its faces together."]}}